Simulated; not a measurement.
{"formula": "Sr2ZnHfS5", "space_group": "Cmc2_1", "property": "relaxed structure and formation energy", "method": {"name": "r²SCAN", "program": "dft", "known_error": "On compounds other than oxides and halides in our tests, it missed measured formation enthalpies by 0.06 eV per atom and volumes by 1.6% on average. Its competing phases and elements may have used any of our builds. Put on one zero, their energies agreed within 0.13 meV per atom in nine of ten, but about one magnetic run in fifty ended in another state."}, "notes": ["A learned potential took the relaxation's first steps, and DFT finished it. No distortion of lower symmetry was looked for, except any that an order of spins or orbitals brings, so the crystal may be unstable against one.", "The values with spin–orbit coupling rest on a further run, with no atom moved. All the others leave it out.", "The hull is built from a list of measured and predicted phases of these elements, in the same method. Most of those were relaxed by a learned potential and then loosely by DFT, which in a few left the potential's cell as it was.", "In our tests the cohesive energies of 22 transition metals missed by 0.4 eV per atom on average, and a compound carries its elements' errors in proportion.", "A label such as Sr1 counts that element's sites, in the structure's order.", "Our list of phases has no other structure of this formula, so none was compared.", "The gap in r²SCAN is typically 20 to 30% too narrow, by our tests."], "structure": {"cell": {"a": 3.875, "b": 17.241, "c": 12.283}, "sites": [["Sr", "4a", 0, 0.1078, 0], ["Sr", "4a", 0, 0.1255, 0.3705], ["Zn", "4a", 0, 0.4447, 0.237], ["Hf", "4a", 0, 0.2109, 0.6643], ["S", "4a", 0, 0.0612, 0.6338], ["S", "4a", 0, 0.2845, 0.0247], ["S", "4a", 0, 0.3037, 0.3048], ["S", "4a", 0, 0.3539, 0.6794], ["S", "4a", 0, 0.4999, 0.4023]], "relaxed_in": "r²SCAN", "before_relaxation": {"source": "a calculated one from the Alexandria database", "space_group": "Cmc2_1", "cell": {"a": 3.887, "b": 17.347, "c": 12.341}, "sites": [["Sr", "4a", 0, 0.1078, 0], ["Sr", "4a", 0, 0.1252, 0.3692], ["Zn", "4a", 0, 0.4429, 0.2358], ["Hf", "4a", 0, 0.2112, 0.6626], ["S", "4a", 0, 0.0624, 0.6306], ["S", "4a", 0, 0.2838, 0.0232], ["S", "4a", 0, 0.3027, 0.3028], ["S", "4a", 0, 0.3539, 0.6782], ["S", "4a", 0, 0.4994, 0.4012]]}}, "values": {"formation_energy_eV_per_atom": -1.907, "energy_above_hull_meV_per_atom": 24, "cohesive_energy_eV_per_atom": 4.82, "band_gap_eV": 1.38, "gap_is_direct": false, "least_direct_gap_eV": 1.45, "density_g_per_cm3": 4.69, "volume_Å3_per_atom": 22.8, "magnetic_order": "none", "formation_energy_with_spin_orbit_eV_per_atom": -1.906, "band_gap_with_spin_orbit_eV": 1.37, "least_direct_gap_with_spin_orbit_eV": 1.45, "dimensions_of_bonding": 3, "is_polar": true, "nearest_neighbours_Å": {"Zn–S": 2.24, "Hf–S": 2.47, "Sr–S": 2.93}, "neighbours": {"Sr1": "8 S at 2.94 to 3.44 Å", "Sr2": "8 S at 2.93 to 3.42 Å", "Zn": "4 S (1 at 2.24, 2 at 2.32 and 1 at 2.57 Å) [ZnS₄, with angles of 96, 98, 113 and 121°]", "Hf": "6 S (1 at 2.47, 2 at 2.59 and 3 at 2.61 Å) [HfS₆ octahedron, angles 83 to 97°]", "S1": "2 Zn at 2.32 Å (113° apart), 1 Hf at 2.61 Å and 2 Sr at 3.35 and 3.42 Å", "S2": "2 Hf at 2.59 Å (97° apart) and 3 Sr (1 at 3.06 and 2 at 3.12 Å)", "S3": "1 Zn at 2.57 Å, 2 Hf at 2.61 Å and 3 Sr (1 at 3.18 and 2 at 3.44 Å)", "S4": "1 Hf at 2.47 Å and 4 Sr (2 at 3.01 and 2 at 3.06 Å)", "S5": "1 Zn at 2.24 Å and 4 Sr (2 at 2.93 and 2 at 2.94 Å)"}, "shortest_distances_of_other_pairs_Å": {"Zn–Hf": 3.43, "Sr–Zn": 3.87, "Sr–Sr": 3.88, "Zn–Zn": 3.88, "Hf–Hf": 3.88, "Sr–Hf": 3.9}, "lowest_mixture_of_other_formulas": [{"formula": "SrHfS3", "space_group": "Pnma", "share_of_atoms": 0.556, "formation_energy_eV_per_atom": -2.097, "structure_is_from": "OQMD"}, {"formula": "SrS", "space_group": "Fm-3m", "share_of_atoms": 0.222, "formation_energy_eV_per_atom": -2.464, "structure_is_from": "the Materials Project"}, {"formula": "ZnS", "space_group": "F-43m", "share_of_atoms": 0.222, "formation_energy_eV_per_atom": -0.982, "structure_is_from": "the Materials Project"}], "energy_above_that_mixture_meV_per_atom": 24}, "notes_on_the_results": {"notes": ["Through its 8 S, Sr1 shares faces with 3 Sr, edges with 3 Sr, 2 Zn and 3 Hf, and corners with 4 Sr, 2 Zn and 3 Hf. Through its 8 S, Sr2 shares faces with 3 Sr and 1 Hf, edges with 3 Sr and 2 Hf, and corners with 4 Sr, 5 Zn and 2 Hf. Through its 4 S, Zn shares edges with 2 Sr and 2 Hf, and corners with 7 Sr and 2 Zn (Zn–S–Zn 113°). Through its 6 S, Hf shares a face with 1 Sr, edges with 5 Sr, 2 Zn and 2 Hf, and corners with 5 Sr.", "The formation energy is relative to fcc Sr (ferromagnetic in r²SCAN, unlike the real metal; the moments lower that metal by about 8 meV per Sr atom), hcp Zn, hcp Hf and orthorhombic S₈.", "No moments survive from a start with parallel spins.", "The band gap is indirect, from Γ to the zone-boundary point k = (0, 1, 0). The least direct gap lies at Γ. Here k is in the reciprocal axes of the conventional cell."]}, "run_times": {"relaxation_and_ground_state": ["The learned potential PET-MAD, first guess at the structure, which DFT may not use (18 atoms): 14 s on 4 vCPUs (AMD EPYC).", "r²SCAN single point, 3 runs (18 atoms): from 19 s (20 k-points) to 64 s (120 k-points) on 4 vCPUs (AMD EPYC), summing to 2.2 min.", "r²SCAN relaxation (18 atoms, 24 k-points, 7 steps): 46 s on 4 vCPUs (AMD EPYC).", "r²SCAN single point with band energies (18 atoms, 24 k-points, bands at 48 k-points): 19 s on 16 vCPUs (AMD EPYC).", "r²SCAN single point with band energies (18 atoms, 24 k-points, bands at 8 k-points): 25 s on 4 vCPUs (AMD EPYC).", "r²SCAN+SOC single point with band energies (18 atoms, 20 k-points, bands at 7 k-points): 27 s on 16 vCPUs (AMD EPYC).", "Together these used 27 vCPU-minutes."]}}